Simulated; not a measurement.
{"step": "Al(N(CH3)2)3F* → Al(N(CH3)2)3* + F*", "face": "RuAl(100)", "about": "Part of a network of reactions for the thermal atomic layer deposition of RuAl on itself. The slab was cut from the crystal at rev-vdW-DF2's lattice (a = 2.993 Å), and is 8.8 Å thick, with its lowest 57% of atoms held and Al outermost. In rev-vdW-DF2 it had the lowest surface energy of 8 endings of 5 low-index faces that aren't polar, each in its smallest cell, at chemical potentials midway between those of the film's equilibria with its two neighbouring solids. In rev-vdW-DF2's tests of this slab with Cl, CO and an adatom, a finer k-mesh than the energies' moved an energy of adsorption by up to 0.02 eV (0.9%), a wider cell (where the site was the same) by 0.02 eV (0.9%), and more held layers by 0.02 eV (1.2%), where the percentages are of those energies' mean size.", "method": "Plane-wave PAW DFT in our DFT code. rev-vdW-DF2 made the structures and vibrations, from starts that learned potentials proposed, and r²SCAN+rVV10, optB88-vdW and RPBE are single points on those structures. optB88-vdW is close kin to rev-vdW-DF2, so their agreement shows little, and RPBE has no dispersion, so it binds large fragments too weakly. A star marks what is adsorbed. Each fragment is alone in its cell on a clean face, where a film that grows is crowded and rough. Energies are electronic, with no zero-point energy unless they say so. The slab is Al72Ru54, with its lowest 72 atoms held, in a cell of 1.61 nm² by 27.5 Å, with a dipole correction. Its k-mesh is 2×2 shifted for structures and 3×3 for energies, which are extrapolated from a Gaussian smearing of 0.2 eV. Each energy had a search for lower electronic states. rev-vdW-DF2's also tested for a magnet, and the other methods have spin only where it found one. Wavenumbers are with the slab held still, so by the reduced mass the stretch of a bond to one of its atoms is too low, by up to about half where that atom is much the lighter. Reactants and products are each at their lowest found, and apart, from runs that aren't among those timed here. For a metal complex that any cycle doses, a whole silane, H2, O2, O3 and N2O, that is only among the forms in which it lands from the gas. Atoms count as bonded within 1.22 times the sum of their covalent radii plus 0.1 Å, and hollows of different stacking aren't told apart.", "search": "The learned potential PET-MAD began 18 scans and 40 guesses with the bonds half made, and refined the lowest, which it also tried at 24 other places. Another learned potential climbed from 32 copies of the lowest tops. DFT tried 2 of the lowest paths, and a lower one may exist. Moves between sites and conformers are taken to be faster than the step. One calculator jumped between all these structures, which is the likely cause of any warning on its trajectory's energy.", "known_errors": ["Against 15 barriers of small molecules on Ru, Rh, Ir and NiAl, derived from measurements (three are those of functionals that match molecular beams, one of them RPBE), the mean absolute error was 0.41 eV (46% of the mean size) in rev-vdW-DF2, 0.50 (55%) in r²SCAN+rVV10, 0.35 (39%) in optB88-vdW and 0.16 (18%) in RPBE. On average rev-vdW-DF2 put the 7 from the gas 0.56 eV (77%) too low, the 5 splittings on the surface 0.29 eV (31%) too low and the 3 recombinations 0.28 eV (22%) too high. In rev-vdW-DF2, 29 differences between them of over 0.2 eV (0.87 on average) were 58% off, and 86% had the right sign. So rev-vdW-DF2 missed our pass mark (0.2 eV and 25%, with differences under 50% off and 85% right in sign). RPBE met it. Trends between faces are barely tested. No measured case had a halogen, a precursor or a large ligand, or was on Mo or a silicide.", "In all 26 whole reactions that were checked against tabulated enthalpies (of metal halides, carbonyls and RuO₄), all four methods put the way from the gaseous precursor to the film too far uphill, by a mean 1.6 to 1.9 eV a molecule (47% to 57% of the mean size). Their spread doesn't show this error, and how it's shared among the steps is unknown.", "A random 162 steps were searched again on PET-MAD alone, about three times as hard and from another seed. In rev-vdW-DF2 its top was over 0.1 eV lower (about 14% of a typical barrier) in 24, and that much higher in 11. Only 10 of the lower ones were converged saddles that lead to the products, and those were at most 0.5 eV lower.", "As a test of the program alone, VASP made r²SCAN+rVV10 single points on the same structures for 1099 steps of smaller fragments without spin. Its barriers differed from our DFT code's by a mean 0.004 eV (0.6% of their mean size), and by at most 0.03."], "outcome": "The top is a saddle that was converged on DFT's forces, with a negative curvature along its mode. DFT relaxations from its two sides gave the structures before and after it. Those could stop at 0.05 eV/Å, so either may be a shelf and no true minimum.", "top_above_the_reactants_eV": {"rev-vdW-DF2": 0.55, "r²SCAN+rVV10": 0.57, "optB88-vdW": 0.54, "RPBE": 0.38, "range": "0.19 eV, 37% of their mean size (0.03 eV without RPBE)"}, "reaction_energy_eV": {"rev-vdW-DF2": 0.24, "r²SCAN+rVV10": 0.34, "optB88-vdW": 0.23, "RPBE": -0.08, "range": "0.42 eV, 189% of their mean size (0.11 eV without RPBE)", "signs": "differ, but only by RPBE's"}, "rates": {"about": "By transition-state theory, at kT/h over the highest in free energy of the top and the two sides, with no tunnelling, diffusion or count of equivalent paths. Where two fragments meet, a constant is per site, and is to be multiplied by both coverages. The adsorbate's atoms vibrate harmonically on a rigid slab, with imaginary modes and those under 50 cm⁻¹ raised to that, which understates the entropy of what is loosely bound.", "°C": [200, 300, 400], "forward": {"rev-vdW-DF2_zero_point_change_to_the_top_eV": -0.07, "rev-vdW-DF2_prefactor_over_the_top_at_300_°C_per_s": "3.0e+13", "log10_rate_constant_per_s": {"rev-vdW-DF2": [8.3, 9.3, 9.9], "r²SCAN+rVV10": [8.2, 9.1, 9.8], "optB88-vdW": [8.5, 9.4, 10.0], "RPBE": [10.2, 10.8, 11.2], "range": [2.0, 1.7, 1.4], "range_without_RPBE": [0.3, 0.3, 0.2]}}, "backward": {"rev-vdW-DF2_zero_point_change_to_the_top_eV": 0.0, "rev-vdW-DF2_prefactor_over_the_top_at_300_°C_per_s": "2.4e+12", "log10_rate_constant_per_s": {"rev-vdW-DF2": [9.0, 9.6, 10.0], "r²SCAN+rVV10": [10.0, 10.4, 10.7], "optB88-vdW": [9.0, 9.6, 10.0], "RPBE": [7.4, 8.3, 8.9], "range": [2.6, 2.1, 1.8], "range_without_RPBE": [1.0, 0.8, 0.7]}}}, "in_rev-vdW-DF2": {"apart": {"Al(N(CH3)2)3F*": "Al to 1 Al; N to 1 Al (×3)", "Al(N(CH3)2)3*": "Al to 4 Al and 1 Ru; N to 1 Al (×2)", "F*": "F to 1 Al"}, "along_the_path": {"before": {"eV_against_the_top_on_the_structures_mesh": -0.25, "parting_Al1–F29_Å": 1.79, "bonded": "Al to 1 Al; N to 1 Al (×2); F to 1 Al"}, "top": {"eV_against_the_top_on_the_structures_mesh": 0.0, "parting_Al1–F29_Å": 2.46, "bonded": "Al to 4 Al and 1 Ru; N to 1 Al (×2); F to 1 Al"}, "after": {"eV_against_the_top_on_the_structures_mesh": -0.07, "parting_Al1–F29_Å": 3.15, "bonded": "Al to 4 Al and 1 Ru; N to 1 Al (×2); F to 1 Al"}}, "at_the_top": {"bonds_to_the_slab_Å": {"Al1–Al(s)": [2.79, 2.81, 3.07, 3.13], "Al1–Ru(s)": [2.92], "N6–Al(s)": [2.03], "N15–Al(s)": [1.99], "F29–Al(s)": [1.73]}, "own_bonds_Å": {"Al1–N6": 2.0, "C2–N6": 1.48, "N6–C7": 1.48, "Al1–N15": 2.08, "C11–N15": 1.47, "N15–C16": 1.48, "Al1–N24": 1.83, "C20–N24": 1.44, "N24–C25": 1.44}, "bader_charge_e": -1.49, "bader_charges_e": {"Al1": 2.09, "C2": 0.3, "N6": -1.48, "C7": 0.29, "C11": 0.31, "N15": -1.46, "C16": 0.31, "C20": 0.36, "N24": -1.36, "C25": 0.37, "F29": -0.93}, "work_function_eV": {"clean": 3.39, "with_it": 3.45}, "d_band_centre_of_the_bonded_atoms_when_clean_eV": -1.23, "largest_move_of_a_slab_atom_Å": 0.4, "wavenumbers_cm-1": "70i 50 67 79 87 99 123 139 155 170 183 203 207 217 231 237 240 246 256 266 289 308 322 332 360 367 398 440 477 498 521 530 603 889 898 973 1013 1018 1058 1059 1071 1077 1082 1093 1119 1122 1132 1168 1189 1202 1251 1371 1377 1386 1391 1400 1407 1410 1414 1418 1420 1424 1426 1434 1443 1448 1452 1466 1469 2780 2799 2810 2820 2834 2855 2880 2883 2928 2931 2934 2951 2965 2967 2978 3007 3024 3086", "structure_Å": "Al1 0.00 0.00 2.07; C2 0.78 2.81 2.88; H3 0.47 3.88 2.85; H4 1.73 2.73 2.35; H5 0.94 2.54 3.94; N6 -0.26 1.98 2.25; C7 -1.52 2.35 2.92; H8 -1.71 3.44 2.78; H9 -1.46 2.17 4.01; H10 -2.37 1.79 2.53; C11 3.06 0.56 2.85; H12 3.12 1.55 2.38; H13 4.06 0.10 2.76; H14 2.84 0.70 3.92; N15 2.06 -0.29 2.18; C16 2.28 -1.65 2.73; H17 3.30 -2.01 2.45; H18 2.22 -1.65 3.83; H19 1.56 -2.37 2.34; C20 0.05 -0.57 4.85; H21 0.57 -1.40 5.38; H22 0.76 0.27 4.77; H23 -0.77 -0.23 5.53; N24 -0.46 -0.96 3.55; C25 -1.38 -2.07 3.67; H26 -2.26 -1.82 4.29; H27 -1.76 -2.37 2.68; H28 -0.89 -2.95 4.13; F29 -2.45 -0.16 1.89; Ru(s) -0.16 -0.15 -0.84; Al(s) 2.09 -0.20 0.20; Al(s) -2.40 -0.18 0.16; Al(s) -0.18 -2.37 0.03; Al(s) -0.22 2.08 0.23"}}, "notes": ["Whatever has over nine atoms other than H is in a wider cell than the rest. Each energy is taken against its own cell's clean slab."], "run_times": ["a search for a fragment's poses with the learned potential PET-MAD (155 atoms): 1,805 s on 16 vCPUs (Intel Xeon).", "a search for a step's saddles with the learned potential PET-MAD (155 atoms): 2,055 s on 16 vCPUs (AMD EPYC).", "rev-vdW-DF2 search for a saddle and its ends in our DFT code, with the learned potential PET-MAD choosing the steps, 2 runs (155 atoms): 953 to 2,946 s each on 16 vCPUs (AMD EPYC, Intel Xeon).", "rev-vdW-DF2 relaxation of a slab in our DFT code (126 atoms): 84 s on 16 vCPUs (AMD EPYC).", "rev-vdW-DF2 single point on a slab in our DFT code, with a search for lower electronic states, 3 runs (126 to 155 atoms): 52 to 1,271 s each on 16 vCPUs (AMD EPYC, Intel Xeon).", "r²SCAN+rVV10 single point on a slab in our DFT code, with a search for lower electronic states, 2 runs (126 to 155 atoms): 325 to 932 s each on 16 vCPUs (AMD EPYC, Intel Xeon).", "optB88-vdW single point on a slab in our DFT code, with a search for lower electronic states, 2 runs (126 to 155 atoms): 91 to 97 s each on 16 vCPUs (AMD EPYC).", "RPBE single point on a slab in our DFT code, with a search for lower electronic states, 2 runs (126 to 155 atoms): 63 to 119 s each on 16 vCPUs (AMD EPYC).", "searches for saddles and their ends with a learned potential, and not DFT (155 atoms): 25 s on one shared H100.", "rev-vdW-DF2 force constants of an adsorbate by finite differences in our DFT code, 5 runs (155 atoms): 757 to 2,899 s each on 16 vCPUs (AMD EPYC, Intel Xeon)."]}